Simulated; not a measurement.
{"formula": "Y4Te3", "space_group": "I-43d", "property": "electric field gradients and quadrupole couplings", "method": {"name": "r²SCAN+rVV10", "program": "dft", "known_error": "In our tests on 74 crystals, 83 quadrupole couplings of various elements lay typically 10% from the measured ones, and within 25% four times in five, though small ones can be far off."}, "notes": ["The gradients are for atoms at rest. Vzz is the tensor's principal value of largest size.", "Spin–orbit coupling is left out, which can move the gradients at and beside Te. In our tests it moved some heavy elements' by next to nothing, and Bi's in Bi₂Se₃ by over half."], "caution": "Some of these results are doubtful; see the notes after them.", "values": {"sites": {"Y": {"Vzz_1e21_V_per_m2": 0.59, "asymmetry": 0.0}, "Te": {"Vzz_1e21_V_per_m2": 8.27, "asymmetry": 0.0, "Vzz_axis": "along ⟨100⟩"}}}, "structure": {"cell": {"a": 9.092}, "sites": [["Y", "16c", 0.0723, 0.0723, 0.0723], ["Te", "12a", 0.375, 0, 0.25]], "relaxed_in": "r²SCAN+rVV10", "starting_structure": "a calculated one from the Alexandria database"}, "ground_state": {"method": "r²SCAN+rVV10", "program": "dft", "energy_above_hull_meV_per_atom": 83, "magnetic_order": "none"}, "notes_on_the_results": {"notes": ["Among the atoms of Te, Vzz lies along 3 different directions.", "By Löwdin's projections, Te's p orbital along the axis of Vzz holds 1.46 electrons, and the two across it 1.48 each on average. These counts move charge from anions to cations, so they compare only between sites with like neighbours, and to about 0.03 electron. In our tests an imbalance of under 0.2 electron followed the gradient poorly.", "At Y, a coarser mesh of k-points may change the gradient by up to a quarter, or by 0.04 × 10²¹ V/m² where it is small."]}, "run_times": {"this_property": ["r²SCAN+rVV10 single point with electric field gradients (14 atoms, 8×8×8 k-mesh): 9 s on 16 vCPUs (AMD EPYC).", "r²SCAN+rVV10 single point with electric field gradients (14 atoms, 7×7×7 k-mesh): 54 s on 4 vCPUs (Intel Xeon).", "r²SCAN+rVV10 single point (14 atoms, 7×7×7 k-mesh): 98 s on 4 vCPUs (Intel Xeon).", "Together these used 13 vCPU-minutes."]}}